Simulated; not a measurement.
{"formula": "NaW2O2Cl6", "space_group": "Imm2", "property": "relaxed structure and formation energy", "method": {"name": "r²SCAN+U+rVV10 (U = 3 eV on W)", "program": "dft", "known_error": "On oxides and halides with a U in our tests, it missed measured formation enthalpies by 0.03 eV per atom and volumes by 2% on average. Its competing phases and elements may have used any of our builds. Put on one zero, their energies agreed within 0.13 meV per atom in nine of ten, but about one magnetic run in fifty ended in another state."}, "notes": ["The values with spin–orbit coupling rest on a further run, with no atom moved and the spins started along c. All the others leave it out.", "The hull is built from a list of measured and predicted phases of these elements, in the same method. Most of those were relaxed by a learned potential and then loosely by DFT, which in a few left the potential's cell as it was.", "The energies of the metals with a U, and of O₂, F₂ and Cl₂, each have a shift that is fitted to measured formation enthalpies.", "The states at the Fermi level are averaged over about 0.1 eV.", "A label such as W1 counts that element's sites, in the structure's order.", "The formation energy is relative to bcc Na, W's fitted energy, O₂'s fitted energy and Cl₂'s fitted energy.", "Our list of phases has no other structure of this formula, so none was compared.", "The formation energy isn't corrected for spin–orbit coupling.", "The magnetic orders were compared without spin–orbit coupling, which is strong on W, and can change which is lowest.", "r²SCAN+U+rVV10 can choose the wrong magnetic order, or give one to a crystal that really has none.", "A U can give moments to a compound with one d electron that really has none, as it does the metal SrVO₃, and VO₂, whose ions really pair.", "With a U, an order of the d orbitals can distort a crystal far more than it really does."], "caution": "Some of these results are doubtful; see the notes after them.", "structure": {"cell": {"a": 3.762, "b": 11.815, "c": 10.472}, "sites": [["Na", "2a", 0, 0, 0], ["W", "2b", 0, 0.5, 0.1656], ["W", "2b", 0, 0.5, 0.8192], ["O", "2a", 0, 0, 0.3235], ["O", "2a", 0, 0, 0.6517], ["Cl", "4d", 0, 0.3555, 0.9915], ["Cl", "4d", 0, 0.3607, 0.6558], ["Cl", "4d", 0, 0.3625, 0.3279]], "relaxed_in": "r²SCAN+U+rVV10 (U = 3 eV on W)", "before_relaxation": {"source": "a calculated one, made by putting other elements into a structure from the Materials Project or the Crystallography Open Database and relaxing it with the learned potential PET-OMat", "space_group": "C2/m", "cell": {"a": 17.166, "b": 3.87, "c": 10.726, "beta": 127.92}, "sites": [["Na", "2a", 0, 0, 0], ["W", "4i", 0.4983, 0, 0.6722], ["O", "4i", 0.0012, 0, 0.3344], ["Cl", "4i", 0.3735, 0, 0.708], ["Cl", "4i", 0.3743, 0, 0.3745], ["Cl", "4i", 0.3796, 0, 0.0445]]}}, "values": {"formation_energy_eV_per_atom": -1.509, "energy_above_hull_meV_per_atom": 17, "band_gap_eV": 0.0, "states_at_fermi_level_per_eV_per_atom": 0.07, "unenhanced_sommerfeld_coefficient_mJ_per_K2_per_mol_of_atoms": 0.17, "density_g_per_cm3": 4.53, "volume_Å3_per_atom": 21.16, "magnetic_order": "ferrimagnetic", "kind_of_order_is_decided_in_this_method": false, "net_moment_μB_per_formula_unit": 0.08, "band_gap_with_spin_orbit_eV": 0.0, "states_at_fermi_level_with_spin_orbit_per_eV_per_atom": 0.08, "dimensions_of_bonding": 2, "is_polar": true, "nearest_neighbours_Å": {"W–O": 1.88, "W–Cl": 2.35, "Na–Cl": 2.98}, "neighbours": {"Na": "8 Cl (4 at 2.98 and 4 at 3.07 Å) [NaCl₈ cube]", "W1 and W2": "2 O at 1.88 to 1.89 Å (171 to 177° apart) and 4 Cl at 2.35 to 2.50 Å [WO₂Cl₄ octahedron, angles 86 to 93°]", "O1 and O2": "2 W at 1.88 to 1.89 Å (171 to 177° apart)", "Cl1": "2 W at 2.48 and 2.50 Å (93° apart)", "Cl2 and Cl3": "1 W at 2.35 to 2.37 Å and 2 Na at 2.98 to 3.07 Å"}, "shortest_distances_of_other_pairs_Å": {"Na–O": 3.39, "W–W": 3.63, "Na–Na": 3.76, "Na–W": 3.84}, "lowest_mixture_of_other_formulas": [{"formula": "Na2WCl6", "space_group": "P2_1/c", "share_of_atoms": 0.409, "formation_energy_eV_per_atom": -1.525, "structure_is_from": "our own calculations"}, {"formula": "WOCl3", "space_group": "P4_2/mnm", "share_of_atoms": 0.227, "formation_energy_eV_per_atom": -1.344, "structure_is_from": "the Materials Project"}, {"formula": "WCl3", "space_group": "R-3", "share_of_atoms": 0.182, "formation_energy_eV_per_atom": -1.085}, {"formula": "WO3", "space_group": "P2_1/c", "share_of_atoms": 0.182, "formation_energy_eV_per_atom": -2.194, "structure_is_from": "the Materials Project"}], "energy_above_that_mixture_meV_per_atom": 17}, "notes_on_the_results": {"notes": ["DFT reaches this structure both by itself and after a learned potential has taken the relaxation's first steps. No distortion of lower symmetry was looked for, except any that an order of spins or orbitals brings, so the crystal may be unstable against one.", "Another order lies about as low in the rougher runs, and the net moment is small, so the kind of order isn't decided.", "The crystal's relaxation began in space group C2/m with 11 atoms in the primitive cell, and didn't keep that symmetry.", "Through its 8 Cl, Na shares faces with 2 Na, and edges with 4 W. Through its 2 O and 4 Cl, each W shares edges with 2 Na and 1 W, and corners with 2 W (W–O–W 171 to 177°).", "The strongest bonds, judged by their lengths, form layers, and the shortest contact between those is Cl–Cl at 3.61 Å.", "Occupations of the d shells' natural orbitals, out of 1 for each spin, with U = 3 eV on W: W1, majority 0.98, 0.69, 0.38 × 2, 0.30 and minority 0.36, 0.35, 0.24, 0.21, 0.14; W2, majority 0.98, 0.60, 0.49, 0.38 × 2 and minority 0.35 × 2, 0.21 × 2, 0.13.", "The electrons with a U may settle in several states, and this is the lowest that a search found in this cell. The orbitals with a U have less symmetry than the starting structure, and the atoms were free to follow.", "Its Fermi level lies about 1.0 eV above a gap of about 0.4 eV, with 1 electron between them for every 11 atoms.", "A U works against bonds between atoms of Mo or W, and favours moments in their place. In our tests the U stretched the Mo–Mo pairs of four halides 0.6 to 0.7 Å beyond their measured lengths, which r²SCAN alone missed by 0.2 to 0.3. It stretched two other crystals' by 0.2, and left several as they were. In this crystal, atoms of Mo or W have moments, and their polyhedra share edges or faces. Not all such neighbours really bond. But if these do, their moments, their couplings and the gap may be false, and a form with shorter bonds may be more stable. An oxide may also seem much more stable than it is: of 36 with such moments, the U lowered the energy above the hull in 28, and by over 100 meV per atom in 11.", "The crystal comes out as a metal with its U, which suits insulators: a U favours moments, and an order of charges or orbitals that would open a gap can be missed."]}, "run_times": {"relaxation_and_ground_state": ["The learned potential PET-MAD, first guess at the structure, which DFT may not use (11 atoms): 13 s on 4 vCPUs (AMD EPYC).", "r²SCAN+U+rVV10 single point, 18 runs (11 atoms): from 18 s to 89 s (both of those: 40 k-points, spin-polarised) on 4 vCPUs (Intel Xeon), summing to 11 min.", "r²SCAN+U+rVV10 single point, 14 runs (spin-polarised, light settings): from 11 s (11 atoms, 96 k-points) to 77 s (22 atoms, 48 k-points) on 16 vCPUs (Intel Xeon), summing to 7.3 min.", "r²SCAN+U+rVV10 search for the lowest filling of the orbitals, 4 runs (11 atoms, 16 k-points, spin-polarised, light settings): 24 s to 5.0 min each on 4 vCPUs (Intel Xeon), summing to 7.0 min.", "r²SCAN+U+rVV10 relaxation, 10 runs (spin-polarised): from 10 s (11 atoms, 81 k-points, 2 steps) to 5.4 min (11 atoms, 375 k-points, 14 steps) on 16 vCPUs (Intel Xeon), summing to 21 min.", "r²SCAN+U+rVV10 single point, 6 runs (spin-polarised, light settings): from 20 s (11 atoms, 96 k-points) to 1.9 min (44 atoms, 24 k-points) on 16 vCPUs, summing to 5.6 min.", "r²SCAN+U+rVV10 relaxation, with its SCF unconverged (44 atoms, 48 k-points, spin-polarised): 17 min on 16 vCPUs (Intel Xeon).", "r²SCAN+U+rVV10 relaxation (44 atoms, 48 k-points, spin-polarised, 17 steps): 2.3 h on 32 vCPUs (Intel Xeon).", "r²SCAN+U+rVV10 single point with band energies (11 atoms, 375 k-points, bands at 258 k-points, spin-polarised): 85 s on 16 vCPUs (Intel Xeon).", "r²SCAN+U+rVV10 single point with density of states (11 atoms, 81 k-points, 648-point k-mesh for the density of states, spin-polarised): 43 s on 16 vCPUs (Intel Xeon).", "r²SCAN+U+rVV10+SOC single point with density of states (11 atoms, 81 k-points, 648-point k-mesh for the density of states): 2.5 min on 16 vCPUs (Intel Xeon).", "Together these used 91 vCPU-hours."]}}